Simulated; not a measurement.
{"formula": "KBiHgF6", "space_group": "P-31c", "property": "spin–orbit splittings at the band edges", "method": {"name": "r²SCAN with spin–orbit coupling", "program": "dft", "known_error": "In our tests on 11 semiconductors with no atom heavier than tellurium, r²SCAN's split-off energies were typically 5% under the measured ones (in Carrier and Wei, arXiv:cond-mat/0403409), while its gaps are usually too narrow, and its spin splittings have had only one test against measurement (Sakano et al., arXiv:1205.3005)."}, "notes": ["The bands, and so the gap, were made self-consistent with spin–orbit coupling, with no atom moved.", "The crystal has an inversion, which with time reversal keeps every level twofold, so no band's spins are split.", "Coordinates of k are in the reciprocal axes of the conventional cell."], "caution": "The crystal's structure or ground state is in some doubt; see the notes after the results.", "structure": {"cell": {"a": 6.255, "c": 10.139}, "sites": [["K", "2b", 0, 0, 0], ["Bi", "2c", "1/3", "2/3", 0.25], ["Hg", "2d", "2/3", "1/3", 0.25], ["F", "12i", 0.0057, 0.3666, 0.1385]], "relaxed_in": "r²SCAN", "starting_structure": "a calculated one from the Alexandria database"}, "values": {"r²SCAN_gap_without_the_coupling_eV": 3.87, "r²SCAN_gap_with_the_coupling_eV": 3.78, "valence_top_at": "K", "conduction_bottom_at": "near k = (0.67, −0.33, 0.42)", "valence_spin_splitting_meV": 0, "valence_spin_splitting_coefficient_α_eV_Å": 0, "conduction_spin_splitting_meV": 0, "conduction_spin_splitting_coefficient_α_eV_Å": 0}, "ground_state": {"method": "r²SCAN", "program": "dft", "energy_above_hull_meV_per_atom": 91, "magnetic_order": "none"}, "notes_on_the_results": {"notes": ["Without the coupling, neither edge is a threefold level that lies clear of the other bands, so no split-off energy is given.", "The remaining notes are on the crystal's structure and ground state.", "Spin–orbit coupling narrows the gap in r²SCAN little, if at all. In our tests on such compounds of Pb, Bi or Po, that gap was typically 20 to 30% narrower than HSE06's, which may itself be too wide."]}, "run_times": {"this_property": ["r²SCAN+SOC single point with band energies (18 atoms, 48 k-points, with a search for the band edges over many further k-points): 15 s on 16 vCPUs (Intel Xeon)."]}}